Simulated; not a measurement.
{"material": "amorphous Zn₅₁In₂₂Ga₁₈W₉ oxide", "family": "amorphous oxide semiconductors", "design": {"base": "Zn", "second": "In", "second_percent": 22, "third": "Ga", "third_percent": 18, "fourth": "W", "fourth_percent": 9}, "nominal_atomic_percent": {"Ga": 7.56, "In": 9.24, "O": 57.98, "W": 3.78, "Zn": 21.43}, "method": "The learned potential PET-MAD-S 1.6 cooled 6 melts of about 99 atoms (starting temperature 2700 to 3500 K) at 58 to 77 K/ps, with its pressure corrected to DFT's, to 45% of their starting temperature, and then to 300 K in a few ps. r²SCAN+rVV10 then relaxed each glass's atoms and volume at 0 K. Springs kept the hot anions from pairing. So fast a quench leaves more disorder than a real glass has, and the composition may really crystallise or unmix. VASP then calculated the cells in r²SCAN+rVV10 at one k-point, without spin. A cell counts as relaxed if no force is over 0.15 eV/Å. A learned potential proposes how the ions follow a strain or a field, and directions in which it slides are pinned. That can leave one cell's modulus a fifth too high. The moduli are Voigt's averages, an upper bound. Neighbours are counted within 1.32 times the cation's usual distance to its three nearest anions, and their means are over the cations. The mean bond length averages each kind of bond's median. The formation energy is from the elements' crystals and molecules, whose runs had their own cutoff and k-meshes, with no correction. The electrons' responses are plain r²SCAN's. ε∞ is from our DFT code, by perturbation theory on a 3×3×3 mesh, with the cells as VASP had relaxed them. The ions' part of κ is VASP's, with Born charges from a finite field at one k-point. The spectrum is VASP's, of independent electrons on a 3×3×3 mesh, with the empty bands raised by HSE06's shift. Tauc's line is fitted where α is 30,000 to 200,000 per cm, and no gap is given where it ends well below the cells' lowest transitions. The index is at 633 nm, from our DFT code's ε∞, with that spectrum's dispersion.", "check_against_measurements": {"summary": "Against measurements on dense films and bulk glasses of oxides and oxynitrides, this method's mean error, and its root-mean-square error in a change, were: density 1% low and 5% (45 cases); Young's modulus 18% low and 21% (29 cases); index 1% high and 3% (34 cases); dielectric constant κ 3% low and 37% (76 cases); Tauc gap 13% low and 23% (31 cases, and 1 with no value). Over amorphous materials of all sorts, they were 1% high and 2% for 50 bond lengths, and 1% high and 13% for 53 coordination numbers. No formation energy or thermal conductivity was compared. Those cases had ε∞ from VASP's finite field at one k-point, so the index and κ with our DFT code's ε∞ haven't been compared with measurements.", "properties": {"density": {"bar": "met", "least_change_taken_as_resolved": "12%"}, "Young's modulus": {"bar": "missed, with an error in a change of 21% (23% among films), against a bar of 11% and 64% for predicting no change", "least_change_taken_as_resolved": "26%"}, "refractive index": {"bar": "missed, with an error in a change of 4.1% among films, against a bar of 3.5% and 19% for predicting no change", "least_change_taken_as_resolved": "7%"}, "dielectric constant κ": {"bar": "missed, with an error in a change of 37% (45% among films), against a bar of 15% and 90% for predicting no change", "least_change_taken_as_resolved": "57%"}, "mean bond length": {"bar": "missed, with an error in a change of 2.7% among films, against a bar of 2% and 22% for predicting no change", "least_change_taken_as_resolved": "4%"}, "mean coordination number": {"bar": "missed, with an error in a change of 13% (15% among films), against a bar of 10% and 69% for predicting no change", "least_change_taken_as_resolved": "17%"}}}, "density_g_per_cm3": {"mean": 6.028, "standard_error": 0.045, "cells": 6}, "youngs_modulus_gpa": {"mean": 95.696, "standard_error": 4.822, "cells": 5}, "refractive_index": {"mean": 2.055, "standard_error": 0.013, "cells": 4}, "static_dielectric_constant": {"mean": 14.101, "standard_error": 0.936, "cells": 4}, "mean_coordination": {"mean": 4.647, "standard_error": 0.037, "cells": 6}, "mean_bond_length_angstrom": {"mean": 1.999, "standard_error": 0.005, "cells": 6}, "formation_energy_ev_per_atom": {"mean": -1.798, "standard_error": 0.005, "cells": 6}, "reuss_lower_bound_on_youngs_modulus_gpa": 89.318, "neighbours": {"Ga": {"O": {"number": 4.311, "median_distance_angstrom": 1.875}}, "In": {"O": {"number": 5.582, "median_distance_angstrom": 2.15}}, "O": {"Ga": {"number": 0.566, "median_distance_angstrom": 1.875}, "In": {"number": 0.895, "median_distance_angstrom": 2.15}, "W": {"number": 0.324, "median_distance_angstrom": 1.84}, "Zn": {"number": 1.589, "median_distance_angstrom": 1.99}}, "W": {"O": {"number": 5.045, "median_distance_angstrom": 1.84}}, "Zn": {"O": {"number": 4.291, "median_distance_angstrom": 1.99}}}, "notes_on_the_results": {"remarks": ["Cell 1 gave no elastic constants. They came out unstable, which this method's noise can cause.", "HSE06's highest filled and lowest empty levels at Γ, which may be a defect's, lie 2.82, 2.79, 2.84, 3.09 eV apart in the cells. It puts the six levels on each side of the gap 1.17 eV further apart, on average, than r²SCAN does.", "No Tauc gap is given, since the fitted line ends below the cells' lowest transitions.", "The cells' own indices are 2.062, 2.035, 2.089, 2.032, and those cells' mean density is 5.980 g/cm³."]}, "run_times": ["r²SCAN response to a field in our DFT code, 4 runs (98 to 99 atoms): 29 to 38 s each on one H100."]}